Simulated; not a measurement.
{"formula": "KYCdBr6", "space_group": "P-31c", "property": "effective masses", "method": {"name": "r²SCAN+rVV10 without spin–orbit coupling or phonons, as the bare bands' conductivity masses, averaged over each edge's carriers at 300 K", "program": "The DFT code and BoltzTraP2 26.3.1", "known_error": "We have no test on bands as narrow as its holes', whose masses depend strongly on the functional, and whose real carriers often hop as small polarons, while in our tests the electrons' masses of 12 semiconductors were 8% off HSE06's."}, "notes": ["A carrier's mass is the harmonic mean over directions.", "The distance to the next band is the least at one k-point, among the states within 0.1 eV of the edge.", "Spin–orbit coupling splits a degenerate valence top, and can make the holes' density-of-states mass lighter.", "The remaining notes are on the crystal's structure and ground state.", "The gap of a halide in r²SCAN+rVV10 is typically 25 to 35% too narrow, by our tests."], "values": {"electron_mass_mₑ": 1.0, "electron_masses_by_direction_mₑ": {"in the ab plane": 0.71, "along c": 8.5}, "electron_density_of_states_mass_mₑ": 1.2, "effective_density_of_conduction_states_at_300_K_per_cm3": 3.4e+19, "conduction_bottom_at": "Γ", "distance_to_the_next_conduction_band_eV": 0.0, "hole_mass_mₑ": 5.7, "hole_masses_by_direction_mₑ": {"in the ab plane": 4.7, "along c": 9.6}, "hole_density_of_states_mass_mₑ": 12, "effective_density_of_valence_states_at_300_K_per_cm3": 1.1e+21, "valence_top_at": "Γ", "distance_to_the_next_valence_band_eV": 0.0}, "structure": {"cell": {"a": 7.175, "c": 13.821}, "sites": [["K", "2b", 0, 0, 0], ["Y", "2c", "1/3", "2/3", 0.25], ["Cd", "2d", "2/3", "1/3", 0.25], ["Br", "12i", -0.0021, 0.3681, 0.1333]], "relaxed_in": "r²SCAN+rVV10", "starting_structure": "a calculated one from the Alexandria database"}, "ground_state": {"method": "r²SCAN+rVV10", "program": "dft", "energy_above_hull_meV_per_atom": 26, "magnetic_order": "none"}, "notes_on_the_results": {"notes": ["Two bands meet at the valence top, to within 5 meV."]}, "run_times": {"this_property": ["r²SCAN+rVV10 single point with band energies, 5 runs (18 atoms, 32 k-points): from 13 s (bands at 17 k-points) to 46 s (bands at 320 k-points) on 16 vCPUs, summing to 2.4 min.", "BoltzTraP2, band interpolation and Boltzmann transport (18 atoms, 16 bands, 249 irreducible k-points): 4 s on 4 vCPUs (AMD EPYC).", "Together these used 38 vCPU-minutes."]}}